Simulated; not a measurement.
{"formula": "Na3GaRh2O6", "space_group": "C2/m", "property": "orbital make-up of the electronic states", "method": {"name": "r²SCAN, with Löwdin's projections of the states", "program": "our DFT code", "known_error": "In our tests on 61 crystals, our DFT code and VASP agreed within 0.05 eV on a centre and 1 point on a share nine times in ten, but another choice of orbitals often changes a share by 10 to 60% of itself, and typically moves a centre by 0.1 eV, or by 0.3 for an early metal's d and 0.7 for a metal's p."}, "notes": ["Our DFT code projects the states on free atoms' orbitals, made orthogonal by Löwdin's method, and our own script averages over energy, so counts and shares are approximate.", "A shell's centre is the mean energy of the middle 80% of its filled states, over all its element's atoms, and its marks are the means around their 10% and 90% points. Its count includes its share of the bonds, so a formally empty shell has one too.", "What a shell has below the lowest energy that is counted, as in the 2s bands of N, O and F, is left out, so its count can be short.", "Energies are from the valence-band top, and states are counted down to −12 eV, or −17 for Ga 4s. A shell may have gaps between its marks, so its centre is a mean and needn't be a level. Weight in a distant band can pull a mark far out, and the centre too.", "The shares of the highest filled and the lowest empty state are means over any states that are degenerate with them. Those within 0.3 eV can differ, since a flatter band nearby can outweigh that state.", "The rest of the states lies in shells that aren't named, such as most elements' outer s, or in no orbital, as between the atoms. Most metals' empty p shells aren't projected on, so their neighbours' counts and shares take in part of that weight.", "The remaining notes are on the crystal's structure and ground state.", "In our tests on compounds of Rh, Ir, Pd, Pt or Au with oxygen or a halogen, the gap in r²SCAN was typically 30 to 50% narrower than HSE06's, which may itself be too wide."], "values": {"filled_shells": {"Ga 4s": {"electrons_per_atom": 0.6, "centre_eV": -6.18, "lower_mark_eV": -7.3, "upper_mark_eV": -0.8}, "Ga 4p": {"electrons_per_atom": 0.7, "centre_eV": -5.21, "lower_mark_eV": -6.2, "upper_mark_eV": -2.1}, "Rh 4d": {"electrons_per_atom": 7.4, "centre_eV": -2.05, "lower_mark_eV": -5.7, "upper_mark_eV": -0.1}, "O 2p": {"electrons_per_atom": 5.0, "centre_eV": -3.93, "lower_mark_eV": -6.0, "upper_mark_eV": -1.5}}, "shares_within_0.3_eV_of_the_valence_band_top_percent": {"Rh 4d": 75, "O 2p": 23, "Ga 4p": 1, "the rest": 1}, "shares_within_0.3_eV_of_the_conduction_band_bottom_percent": {"Rh 4d": 59, "O 2p": 23, "Ga 4p": 4, "the rest": 15}, "shares_of_the_highest_filled_state_percent": {"Rh 4d": 74, "O 2p": 25, "Ga 4p": 1, "the rest": 1}, "shares_of_the_lowest_empty_state_percent": {"Rh 4d": 61, "O 2p": 18, "Ga 4p": 4, "the rest": 18}}, "structure": {"cell": {"a": 5.315, "b": 9.204, "c": 5.481, "beta": 108.83}, "sites": [["Na", "2a", 0, 0, 0], ["Na", "4g", 0, 0.3298, 0], ["Ga", "2d", 0, 0.5, 0.5], ["Rh", "4h", 0, 0.1666, 0.5], ["O", "4i", 0.2395, 0, 0.7006], ["O", "8j", 0.2303, 0.3364, 0.7001]], "relaxed_in": "r²SCAN", "starting_structure": "a calculated one from the Alexandria database"}, "ground_state": {"method": "r²SCAN", "program": "our DFT code", "energy_above_hull_meV_per_atom": 0, "magnetic_order": "none"}, "run_times": {"this_property": ["Our DFT code, r²SCAN single point with density of states (12 atoms, 180 k-points, 1,859-point k-mesh for the density of states): 43 s on 16 vCPUs (Intel Xeon)."]}}